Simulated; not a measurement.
{"formula": "Sr(OH)Cl·4H2O", "space_group": "P-1", "property": "one free layer's structure and bands, and the energy to peel it off the crystal", "method": {"name": "r²SCAN+rVV10, with HSE06 for the gap that is marked so", "program": "dft", "known_error": "In our tests its exfoliation energies lay within the wide scatter of measurements for three crystals and 35% under the one measurement for a fourth, the gaps of 11 monolayers were on average a fifth narrower than tunnelling spectra give on a substrate (which itself narrows them), and the ionisation energies of three dichalcogenides were within 0.15 eV of the usual values on a substrate, so that with the narrow gaps their affinities came out 0.4 to 0.6 eV too large, while wide-gap BN's ionisation energy was 1.5 eV too small. Those tests were all without HSE06."}, "notes": ["The layers touch through hydrogen atoms and may be held by hydrogen bonds, which hold none of the crystals in our tests.", "Here k is in the reciprocal vectors of the layer's cell.", "The layer's values leave out spin–orbit coupling.", "The shortest contact between the crystal's layers is H–Cl.", "The layer was relaxed with about 14 Å of vacuum between its images, keeping its symmetry, and wasn't tested for distortions or unstable vibrations. Its cell is converged to about 0.3% by its stress, with any steps made between relaxations in fixed cells.", "The space group and the ground state are the bulk crystal's, as are the sizes of the errors in the later notes, though their warnings about the method hold for the layer too.", "The remaining notes are on the crystal's structure and ground state.", "The gap in r²SCAN+rVV10 is typically 20 to 30% too narrow, by our tests."], "caution": "Some of these results are doubtful; see the notes after them.", "structure": {"free_layer": {"layer_group_in_its_standard_setting": "p-1", "cell": {"a": 5.966, "b": 7.636, "gamma": 107.73}, "columns": ["element", "x", "y", "height_Å"], "atoms": [["Sr", 0.8299, 0.2162, -0.002], ["Sr", 0.1701, 0.7839, 0.002], ["O", 0.1943, 0.323, -1.597], ["O", 0.4394, 0.0839, -1.316], ["O", 0.8234, 0.5132, -1.231], ["O", 0.8546, 0.9234, -1.21], ["O", 0.4629, 0.6482, -1.204], ["O", 0.5371, 0.3518, 1.204], ["O", 0.1454, 0.0766, 1.21], ["O", 0.1766, 0.4868, 1.231], ["O", 0.5606, 0.9161, 1.316], ["O", 0.8057, 0.677, 1.597], ["H", 0.1636, 0.3257, -2.542], ["H", 0.403, 0.0124, -2.144], ["H", 0.4237, 0.6834, -2.088], ["H", 0.902, 0.5611, -2.073], ["H", 0.9234, 0.9053, -2.068], ["H", 0.3531, 0.1755, -1.406], ["H", 0.3052, 0.4538, -1.384], ["H", 0.6789, 0.5546, -1.229], ["H", 0.7013, 0.8212, -1.166], ["H", 0.2987, 0.1788, 1.166], ["H", 0.3211, 0.4454, 1.229], ["H", 0.6948, 0.5462, 1.384], ["H", 0.6469, 0.8245, 1.406], ["H", 0.0766, 0.0946, 2.068], ["H", 0.098, 0.4389, 2.073], ["H", 0.5763, 0.3166, 2.088], ["H", 0.597, 0.9876, 2.144], ["H", 0.8364, 0.6743, 2.542], ["Cl", 0.151, 0.7837, -3.22], ["Cl", 0.849, 0.2163, 3.22]], "relaxed_in": "r²SCAN+rVV10"}, "bulk_crystal": {"cell": {"a": 5.94, "b": 7.181, "c": 7.618, "alpha": 89.89, "beta": 72.02, "gamma": 88.76}, "sites": [["Sr", "2i", 0.1729, 0.4488, 0.2158], ["O", "2i", 0.1449, 0.6656, 0.9354], ["O", "2i", 0.1786, 0.669, 0.4989], ["O", "2i", 0.1943, 0.3123, 0.6844], ["O", "2i", 0.4611, 0.3272, 0.903], ["O", "2i", 0.4789, 0.2997, 0.351], ["H", "2i", 0.1123, 0.7931, 0.9797], ["H", "2i", 0.1179, 0.1914, 0.7033], ["H", "2i", 0.153, 0.7935, 0.4576], ["H", "2i", 0.2947, 0.674, 0.8275], ["H", "2i", 0.3053, 0.3112, 0.5523], ["H", "2i", 0.3152, 0.682, 0.5501], ["H", "2i", 0.365, 0.3193, 0.8169], ["H", "2i", 0.4626, 0.7952, 0.1031], ["H", "2i", 0.4549, 0.1701, 0.3283], ["Cl", "2i", 0.1633, 0.0084, 0.2125]], "relaxed_in": "r²SCAN+rVV10", "starting_structure": "a calculated one from the Materials Project"}}, "values": {"exfoliation_energy_meV_per_Å2": 34.8, "exfoliation_energy_meV_per_atom": 47, "exfoliation_energy_without_relaxing_the_layer_meV_per_Å2": 72.5, "layer_band_gap_eV": 5.52, "layer_gap_is_direct": null, "layer_least_direct_gap_eV": 5.56, "layer_least_direct_gap_at": "Γ", "layer_band_gap_hse06_eV": 6.25, "layer_ionisation_energy_eV": 7.54, "layer_electron_affinity_eV": 2.02, "layer_magnetic_order": "none", "layer_thickness_between_outermost_nuclei_Å": 6.44, "layer_strain_when_freed_percent": {"least": 0.1, "greatest": 0.7}, "layer_spacing_in_the_crystal_Å": 7.18, "shortest_contact_between_layers_Å": 2.17}, "ground_state": {"method": "r²SCAN+rVV10", "program": "dft", "energy_above_hull_meV_per_atom": 0, "magnetic_order": "none"}, "notes_on_the_results": {"notes": ["The layer changes its shape when it's freed, with atoms moving by up to 0.8 Å.", "The layer's gap comes out indirect, with its valence top at k = (0.5, 0) and its conduction bottom at Γ, but by under 0.1 eV, too little for the method to settle.", "In HSE06, by the DFT code, at the same positions and without spin–orbit coupling, the layer's gap is 6.25 eV, direct or nearly so. The crystal's gap in HSE06 is 6.35 eV."]}, "run_times": {"this_property": ["r²SCAN+rVV10 single point, 9 runs (32 atoms): from 7 s to 10 s (both of those: 48 k-points) on 16 vCPUs (AMD EPYC), summing to 72 s.", "r²SCAN+rVV10 relaxation in a fixed cell, 6 runs (32 atoms): from 11 s (12 k-points, cell with vacuum, 6 steps) to 23 s (12 k-points, cell with vacuum, 10 steps) on 16 vCPUs (AMD EPYC), summing to 90 s.", "r²SCAN+rVV10 single point with band energies, 2 runs (32 atoms, 12 k-points, cell with vacuum): 19 s (bands at 30 k-points) and 26 s (bands at 67 k-points) on 16 vCPUs (AMD EPYC).", "HSE06 single point with band energies (32 atoms, 9 k-points, bands at 2 k-points, cell with vacuum): 21 s on 32 vCPUs (AMD EPYC).", "HSE06 single point with band energies (32 atoms, 24 k-points, bands at 1 k-point): 24 s on 16 vCPUs (AMD EPYC).", "Together these used 73 vCPU-minutes."]}}